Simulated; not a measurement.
{"formula": "Sr2PdCuGa4", "space_group": "Amm2", "property": "surface energy and work function", "of": {"face": "(1 0 0)", "terminations": ["Ga, with SrCu at 1.32 Å beneath it as cut", "Ga, with SrPd at 1.42 Å beneath it as cut"]}, "method": {"name": "r²SCAN on a slab", "program": "dft", "known_error": "In our r²SCAN tests, work functions were 0.2 eV too low on average and up to 0.7 (37 faces of 16 crystals), and five elements' mean surface energies within 21% of measurement; compounds' are untested."}, "notes": ["The surface stress is rough: in our test on one face of a metal, it went from 0.8 to 1.9 N/m with the mesh and the thickness.", "The slab's two sides differ, so its energy and stress are their means, and any pair of numbers is in the order of the terminations.", "The slab is bare and stoichiometric. A learned potential (PET-OMat) chose its cut and starting positions, from which r²SCAN relaxed it, with its middle held. A reconstruction may have been missed, and no other thickness was tried."], "structure": {"cell": {"a": 7.211, "b": 4.151, "c": 11.405}, "sites": [["Sr", "2a", 0, 0, 0], ["Sr", "2b", 0.5, 0, 0.1018], ["Pd", "2a", 0, 0, 0.2744], ["Cu", "2b", 0.5, 0, 0.8263], ["Ga", "4c", 0.1965, 0, 0.7242], ["Ga", "4c", 0.317, 0, 0.3811]], "relaxed_in": "r²SCAN", "starting_structure": "a calculated one from the Open Quantum Materials Database", "slab": {"atoms": 16, "thickness_A": 14.4, "surface_cell": {"a": 4.15, "b": 6.07, "gamma": 70.0}}}, "values": {"mean_surface_energy_J_per_m2": 0.97, "work_function_eV": [3.73, 3.76], "mean_tensile_surface_stress_averaged_over_directions_N_per_m": -0.3, "outer_atoms_move_out_from_slab_middle_A": [{"Ga": -0.22}, {"Ga": -0.27}]}, "ground_state": {"method": "r²SCAN", "program": "dft", "energy_above_hull_meV_per_atom": 42, "magnetic_order": "none"}, "notes_on_the_results": {"notes": ["The cut breaks 16.9 Sr–Ga (3.32 to 3.37 Å), 8.4 Ga–Ga (2.87 Å), 4.2 Cu–Ga (2.48 Å), 4.2 Pd–Ga (2.59 Å) and 4.2 Sr–Sr (3.79 Å) bonds per nm², for the two new faces together.", "Another cut of this face gives 1.0 J/m², as the mean of its two sides."]}, "run_times": {"this_property": ["The learned potential PET-OMat, first guess at the structure, which DFT may not use (8 atoms): 8 s on 4 vCPUs (AMD EPYC).", "The learned potential PET-OMat, screening and relaxations of candidate slabs, 3 runs (at most 112 atoms): from 33 s (1 face) to 3.7 min (13 faces) on 16 vCPUs (AMD EPYC), summing to 5.0 min.", "r²SCAN relaxation in a fixed cell, 4 runs (cell with vacuum): from 34 s (16 atoms, 81 k-points, 6 steps) to 3.2 min (32 atoms, 30 k-points, 5 steps) on 16 vCPUs, summing to 7.2 min.", "r²SCAN single point, 8 runs: from 16 s (8 atoms, 1,764 k-points) to 5.0 min (32 atoms, 63 k-points, cell with vacuum) on 16 vCPUs, summing to 13 min.", "Together these used 6.6 vCPU-hours.", "These runs were for 4 cuts of its faces together."]}}